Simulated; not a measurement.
{"material": "amorphous In₉₂W₈ oxide", "nominal_atomic_percent": {"In": 35.11, "O": 61.83, "W": 3.05}, "how_its_cells_were_made": "The learned potential PET-MAD-S 1.6 cooled 6 melts of about 100 atoms (starting temperature 3000 to 3500 K) at 66 to 76 K/ps, with its pressure corrected to DFT's, to 45% of their starting temperature, and then to 300 K in a few ps. VASP, in r²SCAN+rVV10 without spin, then relaxed each glass's atoms and volume at 0 K. Springs kept the hot anions from pairing. So fast a quench leaves more disorder than a real glass has, and the composition may really crystallise or unmix.", "cell": "Number 6 of 6. One cell's values scatter about the glass's.", "atoms_in_the_cell": {"In": 36, "O": 63, "W": 3}, "structure": {"method": "A learned potential's quench, last relaxed in r²SCAN+rVV10 by our DFT code.", "cubic_cell_side_angstrom": 11.104, "positions_angstrom": {"In": [[7.07, 1.79, 6.52], [1.89, 8.01, 3.3], [9.36, 1.61, 4.03], [8.1, 10.05, 5.77], [9.47, 9.27, 2.62], [3.9, 9.87, 10.93], [10.51, 3.84, 0.83], [8.94, 6.89, 8.72], [8.7, 3.56, 9.33], [10.34, 7.48, 5.64], [10.9, 2.93, 6.66], [6.45, 0.41, 2.66], [10.76, 7.23, 0.56], [3.42, 7.16, 9.02], [6.13, 1.13, 9.72], [1.69, 2.85, 3.96], [3.22, 1.85, 6.89], [0.56, 1.4, 9.65], [0.93, 8.84, 8.35], [2.69, 5.19, 1.15], [4.77, 10.2, 7.36], [7.22, 3.45, 1.38], [3.76, 2.0, 1.44], [2.41, 5.06, 6.36], [4.92, 8.07, 2.47], [1.05, 10.97, 1.73], [0.5, 5.61, 8.88], [8.99, 0.68, 0.86], [7.71, 6.24, 2.86], [4.92, 3.69, 4.14], [5.77, 4.45, 7.9], [10.65, 5.1, 3.51], [8.13, 4.93, 6.05], [3.61, 10.81, 3.95], [0.77, 10.77, 5.51], [2.71, 3.57, 9.57]], "O": [[6.06, 9.31, 5.9], [1.0, 3.12, 10.84], [10.86, 2.98, 2.99], [4.03, 6.11, 5.43], [10.08, 6.08, 7.16], [8.96, 2.99, 5.78], [0.55, 6.83, 4.19], [10.24, 0.11, 2.69], [6.52, 6.5, 6.4], [5.87, 1.68, 0.68], [8.83, 8.82, 7.7], [9.08, 8.73, 4.58], [8.96, 4.7, 2.06], [7.79, 10.23, 1.74], [3.17, 10.92, 6.04], [2.44, 1.56, 8.81], [6.3, 4.54, 2.92], [4.64, 7.82, 10.81], [3.81, 3.96, 7.82], [6.86, 2.73, 8.63], [3.9, 8.58, 4.32], [5.19, 1.17, 7.35], [9.0, 5.96, 4.55], [4.37, 8.09, 7.26], [5.22, 10.43, 9.44], [1.62, 10.02, 3.74], [0.51, 8.8, 1.66], [8.85, 2.73, 0.11], [10.91, 0.39, 0.13], [6.24, 7.39, 3.99], [10.12, 2.31, 8.48], [3.15, 3.88, 2.75], [10.81, 10.68, 8.54], [3.87, 3.67, 0.17], [10.93, 7.54, 9.58], [9.91, 0.3, 5.57], [3.18, 7.03, 2.01], [2.75, 0.33, 0.44], [1.87, 6.73, 7.63], [2.26, 5.71, 10.19], [1.21, 3.97, 7.87], [6.84, 4.92, 10.92], [3.31, 3.28, 5.35], [0.7, 4.34, 5.2], [7.78, 0.01, 7.58], [9.17, 9.28, 10.29], [7.32, 0.64, 4.74], [8.14, 0.47, 9.98], [2.61, 9.07, 9.43], [4.72, 10.11, 2.06], [7.38, 7.52, 9.89], [6.29, 3.73, 5.91], [0.54, 8.94, 6.39], [4.86, 1.54, 3.41], [7.82, 5.1, 8.14], [0.57, 5.54, 1.54], [5.11, 5.93, 9.24], [9.9, 5.22, 10.11], [2.3, 1.2, 2.87], [8.02, 1.85, 2.45], [9.14, 7.42, 1.82], [1.23, 1.67, 5.82], [6.32, 6.98, 1.39]], "W": [[5.24, 7.5, 5.64], [6.14, 6.58, 10.69], [9.04, 10.31, 8.9]]}}, "density": {"method": "The volume that VASP's r²SCAN+rVV10 gave after the learned potential's quench.", "known_error": "It was 4% from the measured density (root mean square) in 45 oxide glasses and dense films.", "g_per_cm3": 6.9}, "thermal_conductivity": {"method": "Calculated by the harmonic theory of Allen and Feldman, in r²SCAN+rVV10 without spin, by our plane-wave PAW DFT code. That relaxed the cell's atoms again at its volume, to 0.003 eV/Å, and found its force constants by perturbation theory, at 500 eV and Γ. They were interpolated to 4×4×4 wavevectors, with the long-ranged forces of the Born charges. A mode's diffusivity sums its couplings to the others by the heat flux, and we gave that sum's delta function a Gaussian's standard deviation of 0.94 meV, which is four spacings of the lower half of the modes. The modes have Bose–Einstein statistics, and the structure is frozen at every temperature. Anharmonicity, the long free paths of sound waves, any electrons' heat and a film's interfaces are left out.", "known_error": "It usually reads low, and it failed its check on films. For about 55 bulk oxide glasses at room temperature, it gave a median 0.8 of the measured value, and 0.65 to 1.1 for eight in ten. About a quarter of those were measured as diffusivities, which we multiplied by our own heat capacities. For 19 oxide and nitride films the median was 0.8 too, but that range was 0.5 to 1.6, and it predicted the changes between one laboratory's films no better than assuming none. In–Zn and In–Ga–Zn oxides read 0.45 to 0.75, and no oxide of Hf or Zr could be checked. Other temperatures are nearly unchecked, and the cold values can be much lower still, as Si₃N₄'s was at 100 K.", "at_300_k_w_per_m_k": 0.754, "along_x_y_and_z_at_300_k_w_per_m_k": [0.748, 0.769, 0.745], "by_temperature_w_per_m_k": {"100 K": 0.429, "150 K": 0.559, "200 K": 0.649, "250 K": 0.711, "300 K": 0.754, "400 K": 0.805, "500 K": 0.833, "600 K": 0.849}}, "dielectric_response": {"method": "Perturbation theory in r²SCAN+rVV10 by our DFT code, on a shifted 2×2×2 mesh, with the ions' part from the harmonic modes at Γ. One soft mode can dominate that part in a cell.", "known_error": "These weren't themselves checked against measurements. In 356 oxide cells both constants were a median 2% above those of a method in VASP, whose static constant erred by about 25% against measured oxides. That one was 1.6 to 1.8 times too high for five of nine films with much La or Zr, and only 0.4 to 0.6 of the four highest measured constants, those of Nb₂O₅, SrTa₂O₆, LaLuO₃ and a bismuth borate.", "electronic_dielectric_constant": 4.49, "static_dielectric_constant": 16.4, "mean_born_charges_e": {"In": 3.3, "O": -2.17, "W": 5.99}}, "run_times": ["r²SCAN+rVV10 relaxation, perturbation theory with a field and Allen–Feldman sums in our DFT code (102 atoms): 832 s on 16 vCPUs (AMD EPYC)."]}